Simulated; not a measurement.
{"material": "amorphous ZrO₂ on SiGe₃", "family": "amorphous insulators on silicon, germanium and other cubic channels", "design": {"channel": "SiGe3", "host": "Zr", "guest": null, "share": 0.2, "nitrogen": 0}, "what": "one periodic stack of amorphous ZrO₂ and SiGe₃(001), with two interfaces", "formula": "Zr39Ge64O94Si24", "method": "A stack is periodic, with two abrupt interfaces on SiGe₃(001), and has no native oxide, interlayer, hydrogen or fixed charge. The insulator has just enough extra anions to take the electrons of the faces' cut bonds. The channel is an unstrained, ordered cell of eight atoms, and not a random alloy. The insulator was melted and quenched between the faces by the learned potential PET-MAD, with every mass set to 25 u, under restraints that keep the channel whole, its back bonds free of anions, the anions apart and the film unpolarised. Then r²SCAN relaxed it for up to about eight steps at one k-point, with the channel's inner planes held, and lined up the two sides by the potentials at their atoms. The insulator's edges are medians over 6 cells of the glass alone, which PET-MAD quenched and r²SCAN relaxed. They are from PBE0 with 1/ε∞ of exact exchange, in one snapshot of PET-MAD's zero-point and 300 K vibrations. The channel's edges are HSE06's at r²SCAN's lattice, with the valence edge raised as spin–orbit coupling raises r²SCAN's. The code is our DFT code, but for the channel's lattice and spin–orbit shift and the glass's ε∞, which are VASP's.", "check_against_measurements": {"summary": "This method failed its check, against internal photoemission from one group on 12 channels and photoemission from seven groups on silicon. Between channels, a change in the insulator's conduction edge over the channel's valence edge was 0.68 eV off (root mean square), where 0.5 was allowed and predicting no change gives 0.70. A change of insulator was 0.69 eV off for electrons, against 0.64, and 0.87 for holes, against 0.92. Without silica, both were about twice as far off as predicting no change. Against internal photoemission, the conduction edges of insulators other than silica lay 0.5 eV too low on silicon, on average, and 0.5 eV too high on germanium. Barriers for holes were 0.7 eV too high on average, and Al₂O₃'s and HfO₂'s on silicon 0.9 to 2.3 eV too high. Nine of the alloy channels weren't compared, SiGe among them. The channel's gap, which the barrier for electrons subtracts, is unchecked, as are the density, the permittivity and the bonds.", "properties": {}}, "caveats": ["The potential feels no long-range field, and it sets where the ions near the interface end up, and so the interface's dipole. Melting eight pairs again in r²SCAN moved their mean barriers by up to 0.7 eV, and the standard errors leave that out.", "A stack has a gap if r²SCAN gives it over 0.3 eV at its one k-point. The others are averaged in, and the mean is unsound if they are the majority.", "By our own rule, a cell is partly crystallised if its cations' strongest Bragg peak is over half a perfect crystal's. Glassy ones have 0.15 to 0.4 of it, and some lie between.", "The hybrid's gaps of these glasses can miss those of real films by about 2 eV either way. Silica's is 9.9 eV against a measured 8.9 (Afanas'ev and Stesmans, 2000)."], "this_stack": {"electron_barrier_ev": 1.682, "hole_barrier_ev": 2.948, "r2scan_gap_at_one_k_point_ev": 1.185}, "mean_of_all_stacks": {"electron_barrier_ev": 1.693, "hole_barrier_ev": 2.937, "percent_with_a_gap": 90.0}, "partly_crystallised": false, "strongest_bragg_peak_of_the_cations": 0.241, "mean_atom_of_the_channel_faces": {"bonds_to_insulator_anions": 2.062, "bonds_to_insulator_cations": 0.0, "bonds_along_the_face": 0.0, "share_with_under_four_bonds": 0.0}, "largest_force_left_ev_angstrom": 0.138, "quench_ps": 13.8, "structure_from_learned_potential": {"lattice_angstrom": [[11.229, 0.0, 0.0], [0.0, 11.229, 0.0], [0.0, 0.0, 30.204]], "sites_fractional": [["Ge", 0.9755, 0.9696, 0.4721], ["Ge", 0.2803, 0.2368, 0.4612], ["Ge", 0.034, 0.507, 0.4712], ["Ge", 0.2272, 0.7384, 0.4676], ["Ge", 0.5191, 0.0041, 0.4548], ["Ge", 0.7145, 0.2242, 0.4692], ["Ge", 0.4791, 0.4582, 0.4675], ["Ge", 0.7684, 0.7605, 0.4582], ["Ge", 0.3835, 0.1144, 0.409], ["Ge", 0.3748, 0.6193, 0.4239], ["Ge", 0.8707, 0.1198, 0.4247], ["Ge", 0.885, 0.6105, 0.4205], ["Si", 0.1337, 0.3665, 0.4215], ["Si", 0.1181, 0.8745, 0.4199], ["Si", 0.6222, 0.3657, 0.4177], ["Si", 0.6371, 0.873, 0.4119], ["Si", 0.2427, 0.9928, 0.372], ["Si", 0.25, 0.4967, 0.3747], ["Si", 0.7547, 0.0039, 0.3714], ["Si", 0.7487, 0.495, 0.3746], ["Ge", 0.9987, 0.2488, 0.3762], ["Ge", 0.9996, 0.7472, 0.3729], ["Ge", 0.5028, 0.2526, 0.3685], ["Ge", 0.4988, 0.7467, 0.3737], ["Ge", 0.1264, 0.1236, 0.3253], ["Ge", 0.3736, 0.3764, 0.3253], ["Ge", 0.1264, 0.6236, 0.3253], ["Ge", 0.3736, 0.8764, 0.3253], ["Ge", 0.6264, 0.1236, 0.3253], ["Ge", 0.8736, 0.3764, 0.3253], ["Ge", 0.6264, 0.6236, 0.3253], ["Ge", 0.8736, 0.8764, 0.3253], ["Ge", 0.0014, 0.9986, 0.2778], ["Ge", 0.2486, 0.2514, 0.2778], ["Ge", 0.0014, 0.4986, 0.2778], ["Ge", 0.2486, 0.7514, 0.2778], ["Ge", 0.5014, 0.9986, 0.2778], ["Ge", 0.7486, 0.2514, 0.2778], ["Ge", 0.5014, 0.4986, 0.2778], ["Ge", 0.7486, 0.7514, 0.2778], ["Ge", 0.3736, 0.1236, 0.2313], ["Ge", 0.3736, 0.6236, 0.2313], ["Ge", 0.8736, 0.1236, 0.2313], ["Ge", 0.8736, 0.6236, 0.2313], ["Si", 0.1264, 0.3764, 0.2313], ["Si", 0.1264, 0.8764, 0.2313], ["Si", 0.6264, 0.3764, 0.2313], ["Si", 0.6264, 0.8764, 0.2313], ["Si", 0.2486, 0.9986, 0.1859], ["Si", 0.2486, 0.4986, 0.1859], ["Si", 0.7486, 0.9986, 0.1859], ["Si", 0.7486, 0.4986, 0.1859], ["Ge", 0.0014, 0.2514, 0.1859], ["Ge", 0.0014, 0.7514, 0.1859], ["Ge", 0.5014, 0.2514, 0.1859], ["Ge", 0.5014, 0.7514, 0.1859], ["Ge", 0.1264, 0.1236, 0.1394], ["Ge", 0.3736, 0.3764, 0.1394], ["Ge", 0.1264, 0.6236, 0.1394], ["Ge", 0.3736, 0.8764, 0.1394], ["Ge", 0.6264, 0.1236, 0.1394], ["Ge", 0.8736, 0.3764, 0.1394], ["Ge", 0.6264, 0.6236, 0.1394], ["Ge", 0.8736, 0.8764, 0.1394], ["Ge", 0.9971, 0.0092, 0.0899], ["Ge", 0.2568, 0.2454, 0.0918], ["Ge", 0.0048, 0.4985, 0.0903], ["Ge", 0.248, 0.7555, 0.0881], ["Ge", 0.4991, 0.0068, 0.09], ["Ge", 0.7461, 0.256, 0.0873], ["Ge", 0.5, 0.5021, 0.0887], ["Ge", 0.7485, 0.7505, 0.0963], ["Ge", 0.3592, 0.1141, 0.0388], ["Ge", 0.3738, 0.6286, 0.0397], ["Ge", 0.8693, 0.1291, 0.0381], ["Ge", 0.8636, 0.6253, 0.0494], ["Si", 0.143, 0.3778, 0.0463], ["Si", 0.1282, 0.895, 0.0433], ["Si", 0.6308, 0.3905, 0.0385], ["Si", 0.6396, 0.8806, 0.0511], ["Si", 0.1795, 0.0041, 0.977], ["Si", 0.27, 0.4806, 0.9943], ["Si", 0.7597, 0.9745, 0.9969], ["Si", 0.7361, 0.5406, 0.9942], ["Ge", 0.0255, 0.2526, 0.998], ["Ge", 0.968, 0.7824, 0.0106], ["Ge", 0.4824, 0.2734, 0.9955], ["Ge", 0.5301, 0.7525, 0.0024], ["Zr", 0.0353, 0.0511, 0.5914], ["Zr", 0.4322, 0.1542, 0.8159], ["O", 0.1263, 0.7155, 0.6133], ["O", 0.6727, 0.8213, 0.8071], ["O", 0.0059, 0.3375, 0.9471], ["O", 0.3731, 0.1009, 0.8764], ["O", 0.8976, 0.1684, 0.6042], ["O", 0.5554, 0.7061, 0.6672], ["O", 0.5663, 0.4716, 0.5158], ["O", 0.0933, 0.6718, 0.8844], ["O", 0.968, 0.6339, 0.776], ["O", 0.7825, 0.5875, 0.8187], ["O", 0.7788, 0.3858, 0.8634], ["O", 0.505, 0.309, 0.7813], ["O", 0.3345, 0.8312, 0.8699], ["O", 0.1032, 0.222, 0.5648], ["O", 0.528, 0.2074, 0.9432], ["O", 0.6049, 0.7962, 0.585], ["Zr", 0.3718, 0.4495, 0.8051], ["O", 0.4622, 0.2862, 0.5688], ["Zr", 0.5052, 0.8595, 0.6316], ["O", 0.5866, 0.933, 0.8815], ["Zr", 0.4777, 0.1451, 0.615], ["O", 0.6215, 0.4428, 0.923], ["Zr", 0.9934, 0.9848, 0.8118], ["O", 0.4139, 0.9284, 0.4871], ["O", 0.3596, 0.3594, 0.4874], ["O", 0.7474, 0.2899, 0.5208], ["O", 0.8644, 0.8828, 0.9769], ["O", 0.3501, 0.76, 0.6139], ["Zr", 0.9599, 0.3349, 0.5736], ["O", 0.6379, 0.2256, 0.6135], ["Zr", 0.6227, 0.4033, 0.742], ["O", 0.4539, 0.9683, 0.8092], ["O", 0.3569, 0.9735, 0.6565], ["Zr", 0.9974, 0.9849, 0.6986], ["Zr", 0.2533, 0.6522, 0.5673], ["O", 0.3805, 0.0943, 0.7484], ["O", 0.0972, 0.8829, 0.8558], ["Zr", 0.5519, 0.0657, 0.7154], ["O", 0.1869, 0.5214, 0.9536], ["O", 0.4072, 0.6508, 0.5353], ["O", 0.3032, 0.0125, 0.9475], ["Zr", 0.9794, 0.8197, 0.9039], ["O", 0.3431, 0.5704, 0.8606], ["O", 0.2287, 0.5708, 0.7886], ["O", 0.8664, 0.6778, 0.8989], ["Zr", 0.3302, 0.9095, 0.7607], ["O", 0.6014, 0.1527, 0.8469], ["O", 0.4189, 0.742, 0.7908], ["Zr", 0.4582, 0.5029, 0.9069], ["O", 0.8387, 0.6349, 0.6171], ["O", 0.0234, 0.0101, 0.525], ["O", 0.0703, 0.8039, 0.6981], ["O", 0.2779, 0.1504, 0.5127], ["Zr", 0.5048, 0.8001, 0.8458], ["O", 0.8696, 0.8575, 0.4857], ["Zr", 0.5775, 0.6529, 0.5482], ["O", 0.302, 0.7399, 0.7089], ["O", 0.8294, 0.7104, 0.6988], ["Zr", 0.4837, 0.6885, 0.73], ["O", 0.1843, 0.271, 0.7152], ["Zr", 0.9187, 0.4583, 0.8062], ["Zr", 0.2238, 0.71, 0.8417], ["Zr", 0.7398, 0.5613, 0.8847], ["O", 0.2959, 0.1997, 0.6184], ["O", 0.5692, 0.6396, 0.8782], ["O", 0.1829, 0.0652, 0.8111], ["Zr", 0.0156, 0.5446, 0.9292], ["O", 0.8303, 0.5113, 0.9541], ["O", 0.0607, 0.5732, 0.6883], ["Zr", 0.785, 0.2397, 0.6518], ["O", 0.78, 0.3638, 0.7728], ["O", 0.447, 0.9954, 0.5768], ["O", 0.5915, 0.0128, 0.6529], ["O", 0.8417, 0.0825, 0.6939], ["Zr", 0.2698, 0.1282, 0.6845], ["O", 0.6747, 0.0568, 0.767], ["Zr", 0.1284, 0.6622, 0.7424], ["O", 0.0677, 0.1326, 0.883], ["Zr", 0.9465, 0.2646, 0.8873], ["O", 0.0515, 0.4131, 0.7604], ["O", 0.6807, 0.6909, 0.4974], ["O", 0.6573, 0.0161, 0.9635], ["O", 0.8695, 0.9147, 0.8606], ["O", 0.9894, 0.4587, 0.8716], ["O", 0.7981, 0.1901, 0.9105], ["Zr", 0.9669, 0.718, 0.6478], ["O", 0.1391, 0.6167, 0.4933], ["Zr", 0.208, 0.0205, 0.8813], ["O", 0.2817, 0.2951, 0.8091], ["O", 0.9134, 0.8851, 0.7654], ["Zr", 0.1255, 0.2409, 0.7811], ["O", 0.0051, 0.1106, 0.7547], ["O", 0.6345, 0.6394, 0.9783], ["O", 0.4908, 0.8838, 0.7238], ["Zr", 0.7049, 0.6019, 0.6587], ["O", 0.4797, 0.8427, 0.9584], ["O", 0.8485, 0.1021, 0.8166], ["Zr", 0.4934, 0.0088, 0.9322], ["O", 0.4702, 0.3792, 0.8625], ["O", 0.3872, 0.4104, 0.9694], ["O", 0.6558, 0.6153, 0.7412], ["Zr", 0.306, 0.9761, 0.5385], ["Zr", 0.2248, 0.8444, 0.6528], ["O", 0.6048, 0.1137, 0.4843], ["O", 0.9021, 0.3076, 0.6985], ["Zr", 0.8039, 0.7201, 0.7677], ["Zr", 0.7069, 0.9919, 0.8311], ["O", 0.6786, 0.4366, 0.6797], ["O", 0.9642, 0.9079, 0.6343], ["O", 0.9841, 0.2824, 0.8196], ["O", 0.1002, 0.9385, 0.9377], ["O", 0.2502, 0.4739, 0.5728], ["Zr", 0.2761, 0.3017, 0.5644], ["O", 0.1315, 0.1403, 0.9823], ["O", 0.2333, 0.8066, 0.5215], ["O", 0.6687, 0.2279, 0.7129], ["O", 0.9833, 0.4383, 0.5192], ["O", 0.6183, 0.5336, 0.5971], ["Zr", 0.0544, 0.39, 0.6899], ["Zr", 0.8192, 0.1791, 0.7534], ["O", 0.1841, 0.8037, 0.7842], ["O", 0.452, 0.5115, 0.7481], ["O", 0.4496, 0.1887, 0.6794], ["O", 0.0207, 0.7099, 0.9625], ["O", 0.198, 0.977, 0.7163], ["O", 0.8019, 0.3765, 0.6036], ["Zr", 0.6527, 0.275, 0.8929], ["Zr", 0.6369, 0.366, 0.5684], ["O", 0.1936, 0.9557, 0.5922], ["O", 0.0479, 0.3944, 0.6246], ["O", 0.0932, 0.0949, 0.6577]]}, "structure_after_r2scan": {"lattice_angstrom": [[11.229, 0.0, 0.0], [0.0, 11.229, 0.0], [0.0, 0.0, 30.204]], "sites_fractional": [["Ge", 0.9873, 0.9645, 0.471], ["Ge", 0.2812, 0.2421, 0.4592], ["Ge", 0.0327, 0.5008, 0.4704], ["Ge", 0.2249, 0.7308, 0.4652], ["Ge", 0.518, 0.009, 0.4568], ["Ge", 0.7169, 0.2236, 0.4702], ["Ge", 0.4816, 0.457, 0.4655], ["Ge", 0.7745, 0.7636, 0.4601], ["Ge", 0.3852, 0.1151, 0.4091], ["Ge", 0.3788, 0.6195, 0.4241], ["Ge", 0.8741, 0.1174, 0.4265], ["Ge", 0.8853, 0.6111, 0.4215], ["Si", 0.1338, 0.3658, 0.4205], ["Si", 0.1207, 0.8696, 0.4178], ["Si", 0.6257, 0.3644, 0.4179], ["Si", 0.6387, 0.8751, 0.4154], ["Si", 0.2446, 0.9936, 0.3713], ["Si", 0.2515, 0.4978, 0.3743], ["Si", 0.7541, 0.0035, 0.3723], ["Si", 0.75, 0.496, 0.3742], ["Ge", 0.998, 0.2481, 0.3756], ["Ge", 0.998, 0.7451, 0.3718], ["Ge", 0.5044, 0.2532, 0.3682], ["Ge", 0.5017, 0.7498, 0.3741], ["Ge", 0.1264, 0.1236, 0.3253], ["Ge", 0.3736, 0.3764, 0.3253], ["Ge", 0.1264, 0.6236, 0.3253], ["Ge", 0.3736, 0.8764, 0.3253], ["Ge", 0.6264, 0.1236, 0.3253], ["Ge", 0.8736, 0.3764, 0.3253], ["Ge", 0.6264, 0.6236, 0.3253], ["Ge", 0.8736, 0.8764, 0.3253], ["Ge", 0.0014, 0.9986, 0.2778], ["Ge", 0.2486, 0.2514, 0.2778], ["Ge", 0.0014, 0.4986, 0.2778], ["Ge", 0.2486, 0.7514, 0.2778], ["Ge", 0.5014, 0.9986, 0.2778], ["Ge", 0.7486, 0.2514, 0.2778], ["Ge", 0.5014, 0.4986, 0.2778], ["Ge", 0.7486, 0.7514, 0.2778], ["Ge", 0.3736, 0.1236, 0.2313], ["Ge", 0.3736, 0.6236, 0.2313], ["Ge", 0.8736, 0.1236, 0.2313], ["Ge", 0.8736, 0.6236, 0.2313], ["Si", 0.1264, 0.3764, 0.2313], ["Si", 0.1264, 0.8764, 0.2313], ["Si", 0.6264, 0.3764, 0.2313], ["Si", 0.6264, 0.8764, 0.2313], ["Si", 0.2486, 0.9986, 0.1859], ["Si", 0.2486, 0.4986, 0.1859], ["Si", 0.7486, 0.9986, 0.1859], ["Si", 0.7486, 0.4986, 0.1859], ["Ge", 0.0014, 0.2514, 0.1859], ["Ge", 0.0014, 0.7514, 0.1859], ["Ge", 0.5014, 0.2514, 0.1859], ["Ge", 0.5014, 0.7514, 0.1859], ["Ge", 0.1264, 0.1236, 0.1394], ["Ge", 0.3736, 0.3764, 0.1394], ["Ge", 0.1264, 0.6236, 0.1394], ["Ge", 0.3736, 0.8764, 0.1394], ["Ge", 0.6264, 0.1236, 0.1394], ["Ge", 0.8736, 0.3764, 0.1394], ["Ge", 0.6264, 0.6236, 0.1394], ["Ge", 0.8736, 0.8764, 0.1394], ["Ge", 0.9942, 0.01, 0.0901], ["Ge", 0.2552, 0.2456, 0.0919], ["Ge", 0.003, 0.4992, 0.091], ["Ge", 0.2457, 0.7549, 0.0889], ["Ge", 0.497, 0.0078, 0.091], ["Ge", 0.7436, 0.2562, 0.0877], ["Ge", 0.4978, 0.5014, 0.0888], ["Ge", 0.7483, 0.7496, 0.0967], ["Ge", 0.354, 0.1091, 0.0389], ["Ge", 0.3673, 0.6256, 0.0399], ["Ge", 0.8628, 0.1277, 0.0379], ["Ge", 0.8596, 0.6209, 0.0489], ["Si", 0.1373, 0.3757, 0.047], ["Si", 0.1219, 0.8903, 0.0438], ["Si", 0.6246, 0.3865, 0.0377], ["Si", 0.6328, 0.8778, 0.053], ["Si", 0.1706, 0.0007, 0.9789], ["Si", 0.2609, 0.4774, 0.9949], ["Si", 0.7493, 0.971, 0.9989], ["Si", 0.7279, 0.5379, 0.9948], ["Ge", 0.0202, 0.2506, 0.9996], ["Ge", 0.9595, 0.7802, 0.0108], ["Ge", 0.4727, 0.2692, 0.9958], ["Ge", 0.5244, 0.749, 0.0048], ["Zr", 0.0295, 0.0394, 0.5917], ["Zr", 0.4117, 0.1395, 0.8151], ["O", 0.117, 0.7007, 0.6108], ["O", 0.6655, 0.8214, 0.8087], ["O", 0.9923, 0.339, 0.9495], ["O", 0.35, 0.1007, 0.8754], ["O", 0.8791, 0.1427, 0.5972], ["O", 0.5389, 0.7052, 0.6648], ["O", 0.5689, 0.4652, 0.5145], ["O", 0.0819, 0.668, 0.884], ["O", 0.9541, 0.6214, 0.7754], ["O", 0.7652, 0.5803, 0.8173], ["O", 0.7605, 0.3802, 0.8617], ["O", 0.4838, 0.2869, 0.7789], ["O", 0.3308, 0.7994, 0.8731], ["O", 0.0859, 0.2108, 0.5644], ["O", 0.514, 0.2025, 0.9432], ["O", 0.5952, 0.791, 0.5823], ["Zr", 0.3604, 0.4353, 0.8036], ["O", 0.4453, 0.2855, 0.5705], ["Zr", 0.4889, 0.8538, 0.6262], ["O", 0.5703, 0.927, 0.8817], ["Zr", 0.4589, 0.139, 0.614], ["O", 0.6078, 0.438, 0.9229], ["Zr", 0.9801, 0.9795, 0.8106], ["O", 0.4035, 0.9404, 0.4876], ["O", 0.3601, 0.3642, 0.4847], ["O", 0.7527, 0.2867, 0.5229], ["O", 0.8528, 0.879, 0.979], ["O", 0.3378, 0.7494, 0.6128], ["Zr", 0.9376, 0.3191, 0.5688], ["O", 0.6229, 0.211, 0.6108], ["Zr", 0.6035, 0.3748, 0.7393], ["O", 0.4229, 0.9533, 0.8105], ["O", 0.3403, 0.9613, 0.6589], ["Zr", 0.985, 0.9653, 0.6985], ["Zr", 0.2454, 0.6435, 0.5639], ["O", 0.3599, 0.0786, 0.7473], ["O", 0.0875, 0.8852, 0.8572], ["Zr", 0.5317, 0.0524, 0.7142], ["O", 0.1763, 0.5197, 0.9548], ["O", 0.4039, 0.6397, 0.5348], ["O", 0.2915, 0.0058, 0.9477], ["Zr", 0.9692, 0.817, 0.9036], ["O", 0.3244, 0.5491, 0.8593], ["O", 0.2172, 0.5525, 0.7848], ["O", 0.8507, 0.6806, 0.8972], ["Zr", 0.3135, 0.8935, 0.7577], ["O", 0.5817, 0.143, 0.8468], ["O", 0.4052, 0.7275, 0.7906], ["Zr", 0.446, 0.496, 0.9057], ["O", 0.8257, 0.6261, 0.6154], ["O", 0.0619, 0.9967, 0.5215], ["O", 0.0605, 0.7859, 0.6968], ["O", 0.268, 0.1604, 0.5113], ["Zr", 0.4939, 0.7921, 0.8445], ["O", 0.8776, 0.8587, 0.4886], ["Zr", 0.5753, 0.6439, 0.5463], ["O", 0.2889, 0.7335, 0.7088], ["O", 0.8249, 0.6994, 0.6971], ["Zr", 0.4708, 0.68, 0.7287], ["O", 0.167, 0.2625, 0.7137], ["Zr", 0.8958, 0.4472, 0.8049], ["Zr", 0.2168, 0.6956, 0.8416], ["Zr", 0.7286, 0.5576, 0.8844], ["O", 0.2772, 0.1914, 0.6182], ["O", 0.5555, 0.6328, 0.8782], ["O", 0.1504, 0.0702, 0.8134], ["Zr", 0.0045, 0.5432, 0.9295], ["O", 0.8168, 0.512, 0.9527], ["O", 0.0487, 0.5564, 0.6869], ["Zr", 0.7734, 0.2046, 0.647], ["O", 0.7624, 0.3456, 0.7707], ["O", 0.4213, 0.9922, 0.5763], ["O", 0.5737, 0.0038, 0.6515], ["O", 0.8255, 0.0594, 0.6917], ["Zr", 0.2509, 0.1181, 0.6839], ["O", 0.6546, 0.0494, 0.7666], ["Zr", 0.1126, 0.6483, 0.7422], ["O", 0.0526, 0.142, 0.89], ["Zr", 0.9275, 0.2686, 0.8898], ["O", 0.0193, 0.3966, 0.7569], ["O", 0.6836, 0.6915, 0.4983], ["O", 0.6469, 0.0127, 0.9651], ["O", 0.8596, 0.915, 0.8599], ["O", 0.9633, 0.4612, 0.8728], ["O", 0.7793, 0.1864, 0.9092], ["Zr", 0.9598, 0.6962, 0.6462], ["O", 0.1389, 0.6104, 0.4928], ["Zr", 0.1837, 0.0287, 0.8842], ["O", 0.2654, 0.2841, 0.8075], ["O", 0.9069, 0.8787, 0.7622], ["Zr", 0.1058, 0.2367, 0.7804], ["O", 0.9879, 0.106, 0.7524], ["O", 0.6286, 0.6389, 0.9801], ["O", 0.4796, 0.8737, 0.7262], ["Zr", 0.6905, 0.6047, 0.6586], ["O", 0.4717, 0.8403, 0.9613], ["O", 0.8349, 0.0975, 0.8138], ["Zr", 0.4829, 0.0011, 0.9336], ["O", 0.4644, 0.3719, 0.8607], ["O", 0.377, 0.4064, 0.9696], ["O", 0.6434, 0.643, 0.7407], ["Zr", 0.2796, 0.9755, 0.5343], ["Zr", 0.2102, 0.8309, 0.6508], ["O", 0.6009, 0.1208, 0.4866], ["O", 0.8791, 0.2878, 0.6936], ["Zr", 0.7909, 0.7165, 0.7673], ["Zr", 0.6949, 0.9899, 0.832], ["O", 0.6493, 0.4482, 0.6824], ["O", 0.9636, 0.8933, 0.6337], ["O", 0.9745, 0.2811, 0.8234], ["O", 0.0847, 0.9394, 0.94], ["O", 0.236, 0.4674, 0.5711], ["Zr", 0.2588, 0.2951, 0.5642], ["O", 0.1259, 0.1385, 0.9841], ["O", 0.2323, 0.7992, 0.519], ["O", 0.6518, 0.2129, 0.7083], ["O", 0.9803, 0.4295, 0.518], ["O", 0.6107, 0.5259, 0.5964], ["Zr", 0.033, 0.3727, 0.6865], ["Zr", 0.8033, 0.1638, 0.7496], ["O", 0.1701, 0.7899, 0.7849], ["O", 0.4553, 0.5003, 0.7502], ["O", 0.4309, 0.1787, 0.679], ["O", 0.0079, 0.7083, 0.9616], ["O", 0.1738, 0.9678, 0.7167], ["O", 0.7873, 0.357, 0.6054], ["Zr", 0.6331, 0.2709, 0.8911], ["Zr", 0.6257, 0.3588, 0.5691], ["O", 0.1857, 0.9432, 0.5928], ["O", 0.0241, 0.3794, 0.6215], ["O", 0.0762, 0.0882, 0.6561]]}, "definitions": "The barrier for holes is the channel's valence edge less the insulator's, and that for electrons is the insulator's conduction edge less the channel's. By our own rule, the glass's valence edge passes over one filled level for every 20 anions, which in oxides usually puts it 0.2 to 0.7 eV under the highest, and with nitrogen can put it further. Its conduction edge passes over up to as many empty levels that are spread over fewer than ten atoms.", "run_times": ["r²SCAN and HSE06 on the channel's crystal in our DFT code (8 atoms): 227 s on 16 vCPUs (AMD EPYC).", "melt, quench and vibrations of the glass with PET-MAD, 6 runs (99 atoms): 888 to 1,535 s each on 4 vCPUs (AMD EPYC, Intel Xeon).", "r²SCAN relaxation of the glass in our DFT code, 6 runs (99 atoms): 70 to 394 s each on 16 vCPUs (AMD EPYC, Intel Xeon).", "levels of the glass in our DFT code, once with HSE06 and twice with dielectric-dependent PBE0, 6 runs (99 atoms): 195 to 486 s each on 16 vCPUs (AMD EPYC, Intel Xeon).", "melt and quench of the insulator on the channel with PET-MAD, 10 runs (221 atoms): 616 to 1,174 s each on 16 vCPUs (AMD EPYC, Intel Xeon).", "r²SCAN relaxation of the stack in our DFT code, 10 runs (221 atoms): 166 to 935 s each on 16 vCPUs (AMD EPYC, Intel Xeon)."]}